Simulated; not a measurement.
{"material": "amorphous SiO₂/largely crystalline HfO₂ with an oxide layer of 50% P and 50% V, at 10.9×10¹⁴ cations/cm²", "family": "thinner and thicker dipole layers between amorphous silica and largely crystalline hafnia", "design": {"dopant": "P", "codopant": "V", "share": 50, "cations": 12}, "added_cations_1e14_per_cm2": {"P": 5.44, "V": 5.44}, "method": "Learned potentials made this structure. NEP89 quenched the two films, and PET-MAD relaxed them, and then, with every mass set to 25 u, melted the middle of the stack at 5000 K, held it at 3200 K for 4.5 ps, cooled it to 1400 K in 9 ps and then to 100 K, and relaxed it. r²SCAN at 500 eV (PAW, Γ point, dipole correction) then relaxed it for up to 12 steps, towards 0.12 eV/Å. Atoms tagged 0 stayed where the potentials put them, and those tagged 2 moved as one body. The undoped stacks' and crystalline oxides' values were calculated beforehand in the DFT code, with the same PAW files. A threshold shift is the vacuum step of a blank, which is the same stack with a layer of HfO₂, less this stack's. In trials with P alone, at eight cations a cell, no chain of bonds joined the silica to the hafnia in 3 of 16 cells. The shift of such a cell is that of two separate faces with the oxide between them, and not of a bonded gate stack. The blank's layer has as many cations as this one. What HSE06 adds to the blank is taken from a blank with eight. No cell was tested for whether bonds still join the silica to the hafnia.", "check_against_measurements": "At this dose the method failed its check. With La, Al and Y, mean shifts from the blank were 0.37 V off, where predicting no shift gives 0.29, though the three came out in the measured order. From the stack with no layer, which wasn't the check's zero, they were 0.20 V off. The measured values were interpolated or scaled from other doses, and the other elements and quantities are unchecked at this one. No measured shift was compared for P. No measured shift was compared for V.", "limits": "There is no silicon channel, gate metal or fixed charge, and the layer was put at the interface by hand. The potentials have no explicit long-range electrostatics. PET-MAD's energies favour large dipoles more than r²SCAN's do, so it probably exaggerates differences between layers. The slab's free faces can set its gap. The melt's height is fixed by an assumed volume for each oxide, which the added thickness mostly repeats.", "note": "This is one small glass. Its step scatters from glass to glass by 0.6 to 1.2 V, depending on the layer, so only the mean of many is a prediction. A state's shares are as the DFT code divides it among the atoms, and another division would give other shares.", "zero_of_the_shifts": "The blank only adds HfO₂ to HfO₂, which should shift nothing, yet its vacuum step lies 0.41 ± 0.05 V from that of the stack with no layer, for an unknown cause. So the zero of these shifts is unsure by about that much, and those from the blank were mostly more negative than the measured ones.", "r2SCAN": {"vacuum_step_hafnia_less_silica_eV": 0.029, "slab_gap_eV": 0.869, "highest_filled_state_shares": {"O": 0.95, "Si": 0.0, "Hf": 0.05, "P": 0.0, "V": 0.0}, "lowest_empty_state_shares": {"O": 0.28, "Si": 0.02, "Hf": 0.0, "P": 0.01, "V": 0.7}, "threshold_shift_V": -1.903, "largest_force_left_eV_per_angstrom": 0.107, "dopants": {"P": {"effective_coordination_number": 3.89, "oxygen_bond_angstrom": 1.533, "share_of_its_oxygens_on_Si": 0.09, "share_of_its_oxygens_on_Hf": 0.43}, "V": {"effective_coordination_number": 3.6, "oxygen_bond_angstrom": 1.714, "share_of_its_oxygens_on_Si": 0.15, "share_of_its_oxygens_on_Hf": 0.35}}, "Si_O_Si_bridges": 45, "oxygens_on_one_Si": 6, "O_O_bonds": 0}, "structure_from_the_learned_potentials": {"cell_angstrom": [10.5, 10.5, 32.0], "elements": "O O O O Si O O Si O Si O Si O O O O O Si Si O O Si Si Si O Si O O O Si O O O Si Si O O O Si O Si O O Si O Si O O Si O O O O O Si O O O O O O Si O Si Si O O O Si O O Si O O Hf O O O O O Hf O Hf Hf O O O Hf Hf O Hf Hf O O Hf Hf O O O O O O O O O Hf O O Hf Hf O O O O O O O Hf O O O Hf Hf Hf O Hf Hf O O O Hf O O O Hf O O O Hf O Hf O Hf O P V O O O O O O O O O P P O O O V O O O O V O O V V P P O O P O O O O O V O O O O O", "tags": "111010101100111010101010011111110101000001110000000000011001110011110001112212122212112122222111111122121221212212112121112111222212211221112122111111111111111111111111111111111111111111", "positions_angstrom": [[2.924, 5.361, 11.545], [7.59, 8.183, 9.887], [8.906, 0.208, 10.677], [5.884, 2.443, 5.654], [0.709, 1.657, 11.782], [0.564, 1.267, 5.568], [7.244, 1.584, 12.304], [8.22, 1.629, 8.454], [8.985, 6.137, 9.623], [4.515, 5.219, 11.096], [4.979, 0.571, 7.419], [3.121, 4.092, 7.836], [0.66, 3.079, 22.964], [0.37, 9.139, 9.865], [10.31, 6.273, 12.262], [8.508, 2.124, 5.414], [9.116, 8.658, 11.961], [9.2, 8.319, 6.031], [1.497, 8.214, 9.173], [8.0, 7.351, 5.425], [5.713, 1.179, 9.802], [5.835, 0.018, 8.672], [7.553, 8.495, 11.496], [1.862, 1.843, 8.931], [3.276, 1.653, 5.785], [4.377, 7.793, 9.222], [8.268, 2.407, 9.882], [2.93, 4.966, 9.171], [0.429, 4.55, 10.569], [1.834, 5.37, 10.32], [9.733, 2.3, 12.076], [1.211, 6.756, 9.801], [7.012, 6.582, 7.702], [9.593, 5.448, 10.975], [3.934, 6.487, 6.323], [3.005, 8.528, 9.691], [9.583, 1.3, 7.65], [5.411, 6.386, 5.629], [4.66, 1.943, 6.603], [0.157, 7.94, 5.382], [6.974, 6.236, 6.1], [0.625, 0.037, 12.069], [3.216, 1.826, 9.806], [8.493, 1.666, 11.287], [1.915, 0.639, 7.839], [9.534, 1.0, 6.047], [1.792, 3.168, 7.968], [2.84, 7.321, 5.464], [8.152, 7.243, 8.662], [7.395, 0.229, 8.266], [2.162, 9.77, 5.578], [4.149, 7.168, 7.765], [7.429, 4.682, 5.782], [3.195, 5.057, 6.548], [1.643, 8.293, 5.961], [4.66, 1.382, 11.995], [4.876, 6.59, 10.224], [9.048, 9.944, 5.78], [7.467, 2.858, 7.696], [5.551, 5.217, 12.349], [4.864, 3.71, 10.534], [5.979, 0.595, 12.526], [4.41, 3.12, 7.692], [1.981, 0.748, 6.194], [4.604, 2.106, 10.533], [0.798, 1.764, 10.135], [5.396, 9.043, 9.076], [1.723, 2.381, 12.798], [7.337, 3.072, 6.088], [9.196, 7.953, 7.634], [1.437, 8.235, 7.558], [10.085, 9.698, 11.16], [7.064, 8.409, 17.599], [8.928, 1.036, 22.026], [2.3, 0.487, 26.191], [0.547, 6.886, 26.615], [0.901, 1.488, 20.522], [2.303, 9.734, 24.606], [0.721, 0.411, 22.817], [5.8, 9.741, 24.603], [9.299, 0.489, 26.189], [5.8, 7.214, 24.804], [9.446, 9.561, 22.433], [5.8, 0.491, 26.187], [2.66, 10.159, 17.475], [5.808, 2.96, 20.098], [5.8, 1.964, 24.797], [9.231, 4.79, 22.438], [7.551, 8.328, 25.087], [7.55, 4.446, 26.56], [5.799, 5.741, 26.192], [0.551, 3.074, 25.089], [4.051, 4.445, 26.563], [0.559, 5.461, 22.226], [5.62, 9.753, 22.435], [4.22, 2.094, 21.104], [10.047, 9.522, 20.537], [4.004, 8.589, 23.035], [6.282, 3.759, 16.92], [3.33, 6.329, 21.906], [0.55, 4.444, 26.56], [9.3, 7.209, 24.794], [8.367, 7.44, 19.398], [7.553, 6.888, 26.614], [7.758, 3.332, 22.881], [7.551, 3.078, 25.086], [2.3, 7.207, 24.8], [2.915, 3.855, 20.6], [4.049, 8.326, 25.09], [7.077, 6.796, 20.825], [7.55, 9.696, 26.562], [0.548, 9.693, 26.557], [6.125, 1.053, 21.654], [2.3, 1.957, 24.799], [7.528, 8.975, 22.748], [8.156, 6.419, 22.392], [4.048, 6.887, 26.619], [6.116, 4.51, 18.823], [9.301, 1.96, 24.799], [5.37, 6.1, 19.837], [3.713, 0.389, 22.056], [2.393, 4.745, 22.484], [4.049, 3.077, 25.088], [3.765, 7.335, 20.275], [7.248, 5.938, 17.746], [2.287, 9.51, 22.521], [2.299, 5.737, 26.192], [5.799, 4.492, 24.605], [4.049, 1.637, 26.615], [4.051, 9.695, 26.564], [2.592, 1.81, 17.552], [7.549, 1.638, 26.612], [9.297, 9.737, 24.604], [3.8, 3.176, 22.83], [7.554, 2.472, 21.09], [9.301, 4.486, 24.602], [0.55, 1.635, 26.618], [0.552, 8.417, 22.975], [0.985, 9.969, 19.33], [6.562, 0.399, 16.303], [9.3, 5.74, 26.186], [2.366, 8.958, 20.52], [0.551, 8.323, 25.086], [2.302, 4.486, 24.607], [10.179, 5.967, 13.827], [0.987, 2.887, 14.43], [1.765, 3.592, 18.41], [4.498, 8.976, 16.127], [4.33, 1.514, 16.129], [10.389, 9.501, 15.755], [6.532, 4.883, 14.606], [0.523, 8.56, 18.055], [9.199, 7.23, 16.922], [3.787, 8.085, 18.298], [7.07, 7.202, 12.378], [8.058, 7.189, 17.909], [3.253, 8.789, 17.077], [2.058, 2.775, 15.738], [8.476, 1.706, 19.303], [2.493, 5.929, 19.297], [9.977, 2.478, 19.098], [5.581, 8.326, 20.959], [0.355, 4.62, 14.075], [6.371, 2.481, 14.867], [8.66, 5.934, 14.05], [6.285, 9.11, 16.207], [9.646, 3.728, 18.214], [5.519, 0.374, 14.105], [0.31, 8.133, 16.367], [0.074, 1.787, 21.964], [2.792, 4.45, 19.142], [5.606, 1.258, 15.407], [4.107, 4.218, 18.377], [6.461, 9.654, 11.904], [7.067, 3.795, 15.61], [0.658, 1.222, 18.143], [10.372, 1.832, 14.726], [8.514, 3.652, 15.65], [2.235, 8.008, 16.24], [6.921, 8.477, 14.929], [7.17, 5.58, 12.981], [0.291, 7.045, 14.687], [3.447, 1.52, 19.31], [7.533, 4.797, 20.405], [8.241, 4.829, 11.757], [9.624, 3.25, 20.919]]}, "structure_after_r2SCAN": {"cell_angstrom": [10.5, 10.5, 32.0], "elements": "O O O O Si O O Si O Si O Si O O O O O Si Si O O Si Si Si O Si O O O Si O O O Si Si O O O Si O Si O O Si O Si O O Si O O O O O Si O O O O O O Si O Si Si O O O Si O O Si O O Hf O O O O O Hf O Hf Hf O O O Hf Hf O Hf Hf O O Hf Hf O O O O O O O O O Hf O O Hf Hf O O O O O O O Hf O O O Hf Hf Hf O Hf Hf O O O Hf O O O Hf O O O Hf O Hf O Hf O P V O O O O O O O O O P P O O O V O O O O V O O V V P P O O P O O O O O V O O O O O", "tags": "111010101100111010101010011111110101000001110000000000011001110011110001112212122212112122222111111122121221212212112121112111222212211221112122111111111111111111111111111111111111111111", "positions_angstrom": [[2.986, 5.369, 11.546], [7.628, 8.181, 9.881], [8.982, 0.228, 10.65], [5.884, 2.443, 5.654], [0.768, 1.661, 11.761], [0.564, 1.267, 5.568], [7.281, 1.615, 12.196], [8.22, 1.629, 8.454], [9.029, 6.121, 9.535], [4.583, 5.226, 11.105], [4.979, 0.571, 7.419], [3.121, 4.092, 7.836], [1.166, 3.227, 22.603], [0.403, 9.107, 9.882], [10.426, 6.362, 12.058], [8.508, 2.124, 5.414], [9.144, 8.699, 11.969], [9.2, 8.319, 6.031], [1.53, 8.207, 9.17], [8.0, 7.351, 5.425], [5.712, 1.193, 9.782], [5.835, 0.018, 8.672], [7.596, 8.518, 11.482], [1.862, 1.843, 8.931], [3.276, 1.653, 5.785], [4.397, 7.793, 9.221], [8.334, 2.432, 9.858], [2.986, 4.943, 9.176], [0.491, 4.52, 10.496], [1.896, 5.361, 10.319], [9.796, 2.293, 12.09], [1.282, 6.726, 9.743], [7.012, 6.582, 7.702], [9.673, 5.454, 10.87], [3.934, 6.487, 6.323], [3.033, 8.545, 9.687], [9.583, 1.3, 7.65], [5.411, 6.386, 5.629], [4.66, 1.943, 6.603], [0.157, 7.94, 5.382], [6.974, 6.236, 6.1], [0.692, 0.046, 12.066], [3.216, 1.838, 9.803], [8.574, 1.688, 11.254], [1.915, 0.639, 7.839], [9.534, 1.0, 6.047], [1.792, 3.168, 7.968], [2.84, 7.321, 5.464], [8.152, 7.243, 8.662], [7.395, 0.229, 8.266], [2.162, 9.77, 5.578], [4.149, 7.168, 7.765], [7.429, 4.682, 5.782], [3.195, 5.057, 6.548], [1.643, 8.293, 5.961], [4.681, 1.38, 11.974], [4.908, 6.595, 10.213], [9.048, 9.944, 5.78], [7.467, 2.858, 7.696], [5.663, 5.206, 12.317], [4.891, 3.712, 10.528], [6.039, 0.617, 12.424], [4.41, 3.12, 7.692], [1.981, 0.748, 6.194], [4.606, 2.12, 10.524], [0.79, 1.742, 10.111], [5.424, 9.033, 9.058], [1.862, 2.45, 12.626], [7.337, 3.072, 6.088], [9.196, 7.953, 7.634], [1.437, 8.235, 7.558], [10.138, 9.708, 11.167], [7.371, 8.466, 17.269], [9.434, 1.169, 21.684], [2.852, 0.62, 25.847], [1.1, 7.018, 26.271], [1.338, 1.595, 20.17], [2.856, 9.866, 24.263], [1.253, 0.561, 22.466], [6.353, 9.874, 24.259], [9.851, 0.621, 25.845], [6.352, 7.347, 24.46], [9.961, 9.683, 22.092], [6.352, 0.624, 25.844], [3.073, 10.277, 17.133], [6.24, 3.024, 19.748], [6.352, 2.097, 24.454], [9.831, 4.901, 22.137], [8.103, 8.46, 24.743], [8.103, 4.578, 26.216], [6.352, 5.873, 25.848], [1.104, 3.206, 24.745], [4.604, 4.577, 26.22], [1.132, 5.633, 21.925], [6.158, 9.858, 22.094], [4.704, 2.197, 20.812], [10.521, 9.629, 20.194], [4.546, 8.698, 22.688], [6.793, 3.638, 16.727], [3.887, 6.454, 21.546], [1.102, 4.576, 26.216], [9.853, 7.342, 24.45], [8.741, 7.476, 19.008], [8.105, 7.02, 26.27], [8.301, 3.474, 22.528], [8.103, 3.21, 24.742], [2.852, 7.339, 24.457], [3.379, 3.962, 20.306], [4.601, 8.458, 24.747], [7.517, 6.845, 20.485], [8.103, 9.828, 26.218], [1.101, 9.826, 26.214], [6.637, 1.177, 21.342], [2.852, 2.089, 24.456], [8.056, 9.071, 22.409], [8.724, 6.498, 21.957], [4.6, 7.019, 26.275], [6.473, 4.59, 18.508], [9.854, 2.092, 24.456], [5.781, 6.226, 19.419], [4.242, 0.491, 21.739], [2.94, 4.894, 22.169], [4.602, 3.21, 24.745], [4.236, 7.478, 19.912], [7.602, 5.992, 17.318], [2.83, 9.618, 22.198], [2.852, 5.87, 25.849], [6.352, 4.625, 24.261], [4.602, 1.769, 26.271], [4.604, 9.828, 26.22], [2.992, 1.988, 17.321], [8.101, 1.771, 26.269], [9.85, 9.87, 24.26], [4.349, 3.3, 22.5], [8.034, 2.61, 20.749], [9.853, 4.619, 24.259], [1.102, 1.767, 26.274], [1.082, 8.565, 22.628], [1.457, 10.118, 19.018], [6.864, 0.56, 16.151], [9.852, 5.872, 25.842], [2.853, 9.102, 20.182], [1.103, 8.456, 24.742], [2.855, 4.618, 24.264], [10.368, 6.087, 13.631], [1.268, 3.051, 14.287], [2.073, 3.714, 18.215], [4.88, 9.044, 15.76], [4.642, 1.711, 15.961], [10.708, 9.653, 15.421], [6.727, 4.998, 14.554], [0.909, 8.717, 17.719], [9.539, 7.37, 16.56], [4.14, 8.155, 17.906], [7.084, 7.23, 12.335], [8.397, 7.248, 17.53], [3.614, 8.899, 16.707], [2.437, 3.058, 15.487], [8.953, 1.818, 18.999], [2.928, 6.032, 18.994], [10.424, 2.638, 18.741], [6.076, 8.426, 20.602], [0.531, 4.732, 13.854], [6.608, 2.573, 14.59], [8.848, 6.079, 13.889], [6.65, 9.26, 15.909], [10.024, 3.801, 17.757], [5.709, 0.42, 14.024], [0.654, 8.303, 16.06], [0.565, 1.906, 21.633], [3.177, 4.55, 18.863], [5.894, 1.375, 15.249], [4.433, 4.225, 18.018], [6.49, 9.676, 11.811], [7.393, 3.804, 15.349], [1.069, 1.346, 17.799], [10.742, 1.952, 14.721], [8.823, 3.692, 15.132], [2.577, 8.168, 15.853], [7.377, 8.744, 14.624], [7.307, 5.619, 12.925], [0.561, 7.176, 14.388], [3.813, 1.594, 19.042], [7.897, 4.868, 19.985], [8.351, 4.849, 11.694], [10.116, 3.429, 20.547]]}, "run_times": ["melt and quench of 2 cells with the learned potential PET-MAD, 64 runs (186 atoms): 2,482 to 6,458 s each on 4 vCPUs (AMD EPYC, Intel Xeon).", "r²SCAN relaxation, 127 runs (186 atoms): 178 to 1,046 s each on 16 vCPUs (AMD EPYC, Intel Xeon).", "HSE06 single point, 4 runs (186 atoms): 775 to 1,343 s each on 16 vCPUs (AMD EPYC, Intel Xeon)."]}